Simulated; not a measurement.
{"material": "amorphous InGaZnO₄", "defect": "interstitial H", "method": "These results are calculated by density functional theory, in the hybrid HSE06 unless a key names another functional. The film is modelled by 6 periodic cells, with no surface, which were chosen from 8 for a low energy and a wide gap. First the learned potential PET-MAD-S 1.6 quenched them from the melt at about 60 K/ps, with springs to keep hot anions from pairing. r²SCAN then aged each by keeping whichever of over 100 local disturbances lowered it, and r²SCAN+rVV10 relaxed it to zero stress. Plain r²SCAN then relaxed its atoms once more. Each site is a random hollow of a cell. The film only relaxes about the defect, and isn't melted or annealed with it, so an impurity that was there during growth may be bonded otherwise. The search can move the defect by a bond or more, and to another place at each charge. Our plane-wave PAW DFT code relaxed each charge at fixed volume and spin, first in r²SCAN (500 eV) from distorted starts and from the neighbouring charges' structures, and then in HSE06 (450 eV) from the best of those, at the k-point (¼, ¼, ¼), with Γ too for the band edges. Spin–orbit coupling and zero-point motion are left out. Charged cells have Kumagai and Oba's correction, and vertical levels that of Gake et al., both in our own code, with the film's dielectric constants from perturbation theory in r²SCAN, at Γ in one to three of its cells.", "known_error": "In our tests, mostly on vacancies, H and main-group guests in oxides and nitrides, a site's thermodynamic level in HSE06 moved by 0.05 eV in VASP at the same structures (root mean square), by 0.2 in a cell four times as large, and by 0.2 with 60% more starts, which moved a mean of six sites by 0.1. Most hardly moved, and a few by 1 eV or more. Those starts moved HSE06's vertical levels by 0.4 eV, and formation energies in both HSE06 and r²SCAN by 0.2, apart from two sites in Si₃N₄. Where we compared them, HSE06's gaps of such cells lay from about 1.5 eV under measured ones (SiO₂ and AlN) to about 1 over (Nb₂O₅), so whether a level near an edge is in a real film's gap isn't settled.", "check_against_measurements": "In HSE06, eleven vertical levels in amorphous oxides were 0.9 eV from measured absorption, photoemission and detrapping energies (root mean square), which misses our bar of 0.6, though an absorption also has the attraction that these leave out. The error in a change was 1.2 eV, against 2.1 for predicting none. HSE06's thermodynamic levels in two silicate glasses failed against redox potentials in melts: under 80% of pairs were in order, and changes were worse than predicting none. A melt compensates each charge and these cells don't, and the errors follow the defect's charge, by about 1 eV for each unit.", "definitions": "A level is the Fermi level at which two relaxed charges are equal in energy, whatever barrier lies between them. A vertical level keeps the atoms of its first charge, and has no attraction between electron and hole. Each method's edges are its own highest filled and lowest empty levels of the same cell with nothing added. They can be tail states, and they and the film's own traps can lie on the miscoordinated atoms that a fast quench leaves. U is the level at which a charge gains an electron less that at which it loses one. It is given only at sites where every carrier is on or beside the defect, so its mean needn't be the difference of the mean levels. A carrier counts as spread if under about half of it lies in a sphere of 15 atoms' volume. So small a cell can't hold a shallow, hydrogen-like state. A state with no unpaired electron is spin-restricted. Each method has its own state of each charge, which is the lowest that it found, except that one with a spread carrier has to be 0.7 eV lower to count, and one with a carrier trapped elsewhere 0.5 eV. Charges that weren't tried can be lower, as the film itself can trap further carriers. A bond is any contact within 0.45 Å of the covalent radii's sum that no third atom bridges at over 80°. Formation energies have the Fermi level at the method's own valence edge, and exchange atoms with H₂ molecules. They leave out what the glass itself gained, where undoing the defect shows a gain. An atom's spin or share is that in its Voronoi cell.", "charges_tried": ["+1", "0", "−1"], "site": "11 of 12", "place_angstrom": [7.4, 10.15, 8.39], "the_host_cells_atoms_by_number_of_bonds_in_r2scan": {"Ga": {"4": 8, "5": 6, "6": 1}, "In": {"5": 9, "6": 6}, "O": {"3": 26, "4": 33, "5": 1}, "Zn": {"4": 9, "5": 6}}, "structure_before_relaxing_made_from_the_r2scan_host": {"lattice_angstrom": [[10.6, -0.059, 0.395], [-0.066, 11.175, 0.141], [0.393, 0.138, 10.858]], "positions_angstrom": {"Ga1": [1.38, 1.58, 4.5], "Ga2": [7.53, 7.0, 7.79], "Ga3": [9.62, 3.79, 11.62], "Ga4": [6.83, 8.03, 1.94], "Ga5": [9.24, 5.79, 5.77], "Ga6": [1.79, 3.6, 10.09], "Ga7": [7.7, 9.01, 9.91], "Ga8": [8.9, 9.95, 2.84], "Ga9": [10.63, 9.94, 10.48], "Ga10": [6.16, 10.02, 4.34], "Ga11": [10.18, 0.3, 7.82], "Ga12": [4.55, 5.73, 8.02], "Ga13": [0.6, 0.94, 1.08], "Ga14": [3.79, 7.86, 2.95], "Ga15": [2.96, 10.73, 3.1], "In16": [4.74, 8.88, 8.29], "In17": [4.04, 1.18, 6.01], "In18": [5.61, 6.95, 5.17], "In19": [6.97, 5.19, 2.85], "In20": [2.23, 6.42, 6.03], "In21": [8.05, 1.34, 9.71], "In22": [6.56, 4.03, 5.97], "In23": [4.73, 2.64, 8.94], "In24": [10.04, 5.07, 8.82], "In25": [2.7, 0.05, 8.93], "In26": [8.59, 1.82, 3.44], "In27": [10.65, 8.45, 7.77], "In28": [0.81, 7.82, 3.64], "In29": [9.82, 7.12, 0.9], "In30": [0.23, 4.5, 3.02], "O31": [0.6, 2.84, 11.37], "O32": [8.21, 6.08, 9.19], "O33": [2.21, 4.14, 2.46], "O34": [0.51, 6.43, 2.05], "O35": [2.48, 11.25, 4.87], "O36": [0.88, 3.6, 8.49], "O37": [1.32, 8.24, 10.39], "O38": [10.33, 5.34, 10.89], "O39": [8.12, 6.76, 2.06], "O40": [5.58, 7.15, 3.04], "O41": [2.74, 2.77, 5.14], "O42": [0.54, 1.57, 6.31], "O43": [2.83, 6.67, 3.99], "O44": [5.39, 4.55, 9.18], "O45": [3.86, 10.44, 7.25], "O46": [8.47, 1.33, 7.61], "O47": [1.84, 1.09, 2.49], "O48": [6.68, 8.7, 5.5], "O49": [3.15, 2.37, 10.46], "O50": [8.86, 3.96, 2.55], "O51": [7.97, 11.05, 4.67], "O52": [1.2, -0.35, -0.07], "O53": [6.78, 8.56, 8.34], "O54": [3.13, 1.77, 7.86], "O55": [9.65, 8.81, 4.06], "O56": [5.58, 0.54, 4.77], "O57": [8.51, 3.34, 10.25], "O58": [6.19, 5.92, 7.02], "O59": [2.16, 9.14, 2.52], "O60": [5.65, 2.38, 6.96], "O61": [4.06, 10.01, 10.06], "O62": [4.07, 7.58, 6.56], "O63": [4.29, 9.35, 4.07], "O64": [10.51, 2.56, 4.36], "O65": [3.48, 7.29, 1.2], "O66": [7.12, 10.67, 10.28], "O67": [7.86, 2.65, 5.19], "O68": [10.95, 5.73, 5.14], "O69": [5.98, 4.92, 0.96], "O70": [9.68, 0.44, 2.34], "O71": [9.35, 9.18, 1.2], "O72": [4.34, 11.2, 1.99], "O73": [1.4, 8.38, 5.66], "O74": [4.21, 7.08, 9.25], "O75": [0.95, 6.62, 7.83], "O76": [9.0, 7.33, 6.73], "O77": [7.11, 1.85, 1.99], "O78": [5.32, 4.84, 4.45], "O79": [6.61, 8.07, 11.09], "O80": [1.01, 10.21, 8.31], "O81": [9.51, 10.02, 7.08], "O82": [9.87, 11.61, 9.85], "O83": [7.02, 9.69, 2.68], "O84": [9.47, 8.56, 9.65], "O85": [2.6, 5.19, 10.42], "O86": [4.55, 2.83, 2.53], "O87": [6.02, 1.85, 10.33], "O88": [9.13, 4.42, 7.02], "O89": [7.72, 5.6, 4.8], "O90": [3.25, 4.88, 7.04], "Zn91": [2.38, 8.95, 0.52], "Zn92": [7.26, 0.97, 6.08], "Zn93": [7.14, 4.77, 10.0], "Zn94": [3.66, 4.05, 3.83], "Zn95": [3.07, 9.4, 5.75], "Zn96": [8.57, 9.28, 5.63], "Zn97": [1.99, 3.18, 6.99], "Zn98": [5.28, 6.62, 10.97], "Zn99": [5.12, -0.26, 0.12], "Zn100": [5.55, 1.21, 2.92], "Zn101": [2.28, 5.76, 1.36], "Zn102": [5.82, 2.95, 1.01], "Zn103": [2.97, 2.49, 1.53], "Zn104": [9.54, 2.65, 6.36], "Zn105": [2.14, 6.77, 9.43], "H106": [7.4, 10.15, 8.39]}}, "gap_in_hse06_ev": 2.5, "gap_in_r2scan_ev": 1.34, "levels": [{"charges": "+1/0", "above_valence_edge_in_hse06_ev": null, "below_conduction_edge_in_hse06_ev": null, "notes_on_hse06": ["Here there is no value, as a carrier is spread over the cell at charge 0."]}, {"charges": "0/−1", "above_valence_edge_in_hse06_ev": null, "below_conduction_edge_in_hse06_ev": null, "notes_on_hse06": ["Here there is no value, as a carrier is spread over the cell at charge 0."]}, {"charges": "+1/−1", "above_valence_edge_in_hse06_ev": 3.27, "below_conduction_edge_in_hse06_ev": -0.77, "above_valence_edge_in_r2scan_ev": 2.33, "notes_on_hse06": ["Here it lies above the conduction edge, so charge −1 is at best metastable."]}], "vertical_levels": [{"from_charge": "−1", "to_charge": "0", "above_valence_edge_in_hse06_ev": 0.23, "below_conduction_edge_in_hse06_ev": 2.28}], "states_in_hse06": [{"charge": "+1", "unpaired_electrons": 0, "carriers": "on or beside the defect", "lowest_of_the_charges_tried_at_fermi_levels": "throughout the gap", "formation_energy_in_hse06_ev": -3.08, "formation_energy_in_r2scan_ev": -2.2, "correction_included_in_hse06_ev": 0.15, "bonds_of_the_added_H": "O at 0.96 Å", "unpaired_electrons_tried_in_either_method": [0], "starts": {"HSE06": 1, "r²SCAN": 21}, "largest_force_ev_per_angstrom": 0.019, "relaxed_positions_of_atoms_that_moved_over_0.15_angstrom": {"Ga3": [9.73, 3.92, 11.61], "Ga10": [5.94, 9.86, 4.28], "In21": [8.22, 1.18, 10.88], "In26": [8.67, 1.92, 3.34], "O46": [8.43, 1.32, 7.41], "O51": [8.35, 11.2, 4.49], "O57": [8.55, 3.24, 10.41], "O66": [7.14, 10.64, 10.53], "O70": [9.47, 0.57, 1.9], "Zn92": [7.33, 0.92, 5.8], "Zn102": [5.66, 2.98, 1.05], "H106": [7.86, 12.96, 8.22]}}, {"charge": "0", "unpaired_electrons": 1, "carriers": "some spread over the cell", "bonds_of_the_added_H": "O at 0.96 Å", "atoms_with_most_spin": [{"atom": "In22", "spin": 0.03, "from_the_added_atom_angstrom": 3.4, "bonds": "O at 2.05, O at 2.11, O at 2.12, O at 2.22, O at 2.28 Å"}], "other_minima": [{"uncorrected_energy_over_this_in_hse06_ev": 2.21, "unpaired_electrons": 1, "carriers": "on or beside the defect"}], "unpaired_electrons_tried_in_either_method": [1], "starts": {"HSE06": 2, "r²SCAN": 15}, "largest_force_ev_per_angstrom": 0.02, "relaxed_positions_of_atoms_that_moved_over_0.15_angstrom": {"Ga3": [9.74, 3.92, 11.61], "Ga10": [5.94, 9.86, 4.28], "In21": [8.22, 1.18, 10.88], "In23": [4.83, 2.51, 8.96], "O46": [8.44, 1.32, 7.42], "O51": [8.33, 11.19, 4.5], "O57": [8.56, 3.24, 10.4], "O66": [7.15, 10.63, 10.54], "O70": [9.48, 0.56, 1.91], "Zn92": [7.31, 0.93, 5.82], "Zn102": [5.66, 2.99, 1.05], "H106": [7.88, 12.97, 8.23]}}, {"charge": "−1", "unpaired_electrons": 0, "formation_energy_in_hse06_ev": 3.46, "formation_energy_in_r2scan_ev": 2.46, "correction_included_in_hse06_ev": 0.11, "bonds_of_the_added_H": "Zn at 1.59 Å", "other_minima": [{"uncorrected_energy_over_this_in_hse06_ev": -0.41, "unpaired_electrons": 0, "carriers": "some spread over the cell"}], "unpaired_electrons_tried_in_either_method": [0], "starts": {"HSE06": 2, "r²SCAN": 15}, "largest_force_ev_per_angstrom": 0.031, "relaxed_positions_of_atoms_that_moved_over_0.15_angstrom": {"O45": [3.69, 10.37, 7.2], "O46": [8.62, 1.46, 7.79], "O51": [7.99, 10.96, 4.53], "O56": [5.47, 0.54, 4.59], "O60": [5.58, 2.54, 6.97], "O67": [7.84, 2.45, 5.35], "Zn92": [7.19, 0.93, 6.51], "H106": [6.2, 10.95, 7.25]}}]}